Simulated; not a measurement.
{"formula": "BaFe2S4", "space_group": "I4/m", "property": "electric field gradients and quadrupole couplings", "method": {"name": "r²SCAN", "program": "dft", "known_error": "In our tests on 74 crystals, none a known magnet or with a U, 83 quadrupole couplings lay typically 10% from the measured ones, but small ones can be far off, and in four salts with nearly degenerate d orbitals Fe's Mössbauer splittings were mostly 1.6 to 3 times too large."}, "notes": ["The gradients are for atoms at rest. Vzz is the tensor's principal value of largest size. A coupling is the size of eQVzz/h, for the isotope's tabulated quadrupole moment Q (Stone, IAEA, INDC(NDS)-0833, 2021).", "The gradients are those of the magnetic state, whose order, uneven filling of the orbitals or slight distortion can give a site a gradient or an asymmetry that the structure's symmetry forbids. Where it makes a site's atoms differ, the largest is given. An NQR line leaves out the hyperfine field of that order, which would split it.", "The remaining notes are on the crystal's structure and ground state.", "A real form can lie above another if it is made at high pressure or temperature. DFT can also misrank two forms, as r²SCAN puts rutile above anatase, and hcp Co above bcc.", "r²SCAN can choose the wrong magnetic order, or give one to a crystal that really has none."], "caution": "The crystal's structure or ground state is in some doubt; see the notes after the results.", "structure": {"cell": {"a": 7.752, "c": 5.351}, "sites": [["Ba", "2a", 0, 0, 0], ["Fe", "4d", 0, 0.5, 0.25], ["S", "8h", 0.1945, 0.3801, 0]], "relaxed_in": "r²SCAN", "starting_structure": "a calculated one from the Materials Project"}, "values": {"sites": {"Ba": {"Vzz_1e21_V_per_m2": 7.66, "asymmetry": 0.0, "isotope": "137Ba", "quadrupole_coupling_size_MHz": 43.7, "highest_NQR_line_MHz": 21.8}, "Fe": {"Vzz_1e21_V_per_m2": -2.46, "asymmetry": 0.0}, "S": {"Vzz_1e21_V_per_m2": -4.75, "asymmetry": 0.14, "Vzz_axis": "at right angles to c", "isotope": "33S", "quadrupole_coupling_size_MHz": 7.97, "highest_NQR_line_MHz": 4.0}}}, "ground_state": {"method": "r²SCAN", "program": "dft", "energy_above_hull_meV_per_atom": 9, "magnetic_order": "antiferromagnetic"}, "notes_on_the_results": {"notes": ["Among the atoms of S, Vzz lies along 2 different directions.", "By Löwdin's projections, S's p orbital along the axis of Vzz holds 1.67 electrons, and the two across it 1.54 each on average. These counts move charge from anions to cations, so they compare only between sites with like neighbours, and to about 0.03 electron. In our tests an imbalance of under 0.2 electron followed the gradient poorly.", "The remaining notes are on the crystal's structure and ground state.", "The crystal lies 9 meV per atom above another structure of this formula, one from the Materials Project in space group I422.", "Without a U, the gap in r²SCAN of a compound with moments on an open d shell can be several times too narrow."]}, "run_times": {"this_property": ["r²SCAN single point with electric field gradients (7 atoms, 256 k-points, spin-polarised): 21 s on 4 vCPUs (AMD EPYC).", "r²SCAN single point (7 atoms, 256 k-points, spin-polarised): 22 s on 4 vCPUs (Intel Xeon).", "Together these used 2.9 vCPU-minutes."]}}